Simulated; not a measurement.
{"formula": "ScTiCu4In2", "space_group": "P4/mmm", "property": "phonon-limited electrical resistivity", "method": {"name": "Harmonic phonons and their coupling to the electrons by linear response in r²SCAN, without spin–orbit coupling, and then the Boltzmann equation, whose result our own script scales to the converged plasma energy", "program": "dft", "known_error": "In our tests it gave 0.35 to 1.6 times the measured resistivities of 37 compounds, and typically 0.85 times."}, "notes": ["The mesh of phonons stands for a supercell 12 Å wide. The electrons' smearing of 0.4 eV, with which the phonons were calculated, can hide a weak charge-density wave. For the sums over the Fermi surface, the phonons and their coupling were interpolated onto a much denser mesh.", "The resistivity that is given without an axis is the inverse of the conductivity's mean over directions, the mean free path is a mean too, and the plasma energy a root mean square.", "In our tests on 20 superconductors, λ in r²SCAN was typically 1.5 times the value inferred from experiment."], "caution": "Some of these results are doubtful; see the notes after them.", "values": {"resistivity_300K_microohm_cm": 15, "resistivity_by_axis_300K_microohm_cm": {"a": 15, "c": 15}, "resistivity_rise_300K_percent_per_K": 0.36, "resistivity_77K_microohm_cm": 2.6, "resistivity_of_8nm_wire_along_best_of_three_axes_300K_microohm_cm": 26, "current_weighted_mean_free_path_300K_nm": 12, "drude_lifetime_300K_fs": 20, "electronic_thermal_conductivity_by_wiedemann_franz_300K_W_per_m_K": 49, "plasma_energy_eV": 4.1, "plasma_energy_by_axis_eV": {"a": 4.0, "c": 4.2}, "root_mean_square_fermi_speed_1e6_m_per_s": 0.6, "states_of_both_spins_at_fermi_level_per_eV_per_atom": 0.27, "electron_phonon_coupling_lambda": 0.2, "transport_electron_phonon_coupling": 0.22, "phonon_energy_below_which_half_of_the_transport_coupling_lies_meV": 14, "phonon_energy_below_which_half_of_the_resistivity_at_77K_lies_meV": 10}, "structure": {"cell": {"a": 4.437, "c": 6.281}, "sites": [["Sc", "1a", 0, 0, 0], ["Ti", "1d", 0.5, 0.5, 0.5], ["Cu", "4i", 0, 0.5, 0.2615], ["In", "1b", 0, 0, 0.5], ["In", "1c", 0.5, 0.5, 0]], "relaxed_in": "r²SCAN", "starting_structure": "a calculated one from the Open Quantum Materials Database"}, "ground_state": {"method": "r²SCAN", "program": "dft", "energy_above_hull_meV_per_atom": 25, "magnetic_order": "none"}, "notes_on_the_results": {"notes": ["In μΩ cm, the resistivity is 1207 times the transport coupling, λ_tr, over the square of the plasma energy in eV, times 0.96 for how fully 300 K excites the phonons, and times 0.99 for the rest: the current favours the states that scatter least, and the bands change within kT of the Fermi level. The rise with temperature and the value at 77 K are by Ziman's formula, which at 77 K lay 10 to 80% above the full Boltzmann equation in our tests.", "The wire is a square one along c, the best of three directions at right angles, whose walls scatter every electron diffusely. Wires in other directions may differ: in our two tests on cubic metals, they gave up to 7% more in NiAl, and about twice as much in ReO₃.", "The mean free path isn't scaled to the converged plasma energy, and its convergence with the mesh for the Fermi surface wasn't checked. With an eighth of the points on the mesh for the Fermi surface, the resistivity comes out 1% lower, and the wire's differs by 1%. The full mesh's density of states is within 3% of the converged one. The phonons' own mesh wasn't refined. At q = (0.5, 0, 0), q = (0.5, 0, 0.5), q = (0.5, 0.5, 0) and q = (0.5, 0.5, 0.5) in the reciprocal axes of the cell that is given, where a distortion would double the primitive cell, the phonons are merely interpolated, so an instability there could be missed."]}, "run_times": {"this_property": ["r²SCAN single point, 2 runs (8 atoms): 4 s (72 k-points) and 14 s (720 k-points) on 4 vCPUs (Intel Xeon).", "r²SCAN relaxation (8 atoms, 294 k-points, 5 steps): 12 s on 4 vCPUs (Intel Xeon).", "r²SCAN DFPT electron–phonon coupling with its ground state, Boltzmann resistivity and Eliashberg equations (8 atoms, 486 k-points, 18-point q-mesh, 9,216-point fine k- and q-mesh): 9.9 min on 60 vCPUs (Intel Xeon).", "Together these used 10 vCPU-hours."]}}